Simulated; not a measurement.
{"material": "ScSe on Ga₂AsSb(001)", "family": "metallic compounds on III–V and II–VI semiconductors", "design": {"semiconductor": "Ga2AsSb", "face": "(001)", "contact": "ScSe"}, "name": "ScSe on Ga₂AsSb(001)", "semiconductor": "Ga2AsSb", "semiconductor_face": "(001)", "contact": "ScSe", "contact_structure": "relaxed from COD 1537916", "contact_space_group": "Fm-3m", "spin": "none, so any magnetic order is left out", "terminating_element": null, "segregated_element": null, "method": "Periodic cells of alternating semiconductor and contact, each with two interfaces and its own orientation of the contact, which takes the strain. The learned potential PET-MAD chose each cell's endings and arrangement. Our DFT code then relaxed all but the semiconductor's middle in r²SCAN (PAW, 480 eV). A barrier joins r²SCAN's Fermi level to the bulk's HSE06 band edges through the electrostatic potential in that middle, with spin–orbit coupling in the valence edge. It and the interface energy are means of the cell's two interfaces. The interface energy is against the bulk semiconductor and the strained contact, whose strain energy is the learned potential's, at the chemical potentials given, which are in the middle of any range that is left free, and against the pure element for any added atoms. That with no reservoir has each cell at the potentials that favour it least, of those that the two crystals allow with the difference between the two mixed elements held as given. A relaxation has settled once its forces are under 0.12 eV/Å and the next step promises under 0.03 eV, or once they are under 0.35 eV/Å and two steps have gained under 0.03 eV.", "check_against_measurements": {"summary": "This method failed its comparison with measurements on such contacts. Against 47 published barriers of cleanly laid contacts on III–V crystals, nearly all pure metals and two on an antimony-covered face, it was 0.30 eV off (root mean square), and 0.19 eV too low on average. The difference between two contacts on one crystal was 0.22 eV off, which is worse than the 0.17 eV of predicting none, though the difference between two semiconductors under one metal did beat that. These compounds, the ordered alloys and interface energies are unchecked. So these values are this method's, and aren't known to be a real contact's.", "properties": {}}, "notes": ["with one cell, the barrier is that of the arrangement found, and another search could give a different one", "arsenic's chemical potential is against its layers as r²SCAN relaxed them, which lie much further apart than in grey arsenic", "every interface is clean and at 0 K; the search lets the outer 3 to 4 Å of each crystal mix, which for a reactive metal can take up most or all of the contact, as that may be only 11 Å thick", "the search is short and can miss the lowest arrangement, and the barriers have no image lowering or band bending", "the k-mesh is shifted to leave out the zone's centre, so states at a band's very edge aren't sampled; a negative barrier means that the Fermi level lies in the band, and its size is rough", "VASP supplied the band edges' small steps from the k-mesh to the true extrema, and the spin–orbit shift", "the two mixed elements' chemical potentials differ as the energies of formation of GaAs and GaSb do, or as nearly as the contact allows", "Ga₂AsSb is an ordered crystal, which stands for the alloy with equal parts", "a parent compound's calculated gap is 0.2 to 0.4 eV too narrow, so this crystal's is probably narrower than the real alloy's"], "caution": "Some of these results are doubtful; see the notes after them.", "electron_barrier_eV": 0.11, "hole_barrier_eV": 0.3, "hse06_band_gap_eV": 0.41, "interface_energy_J_per_m2": 0.04, "interface_energy_with_no_reservoir_J_per_m2": 0.55, "values_are": "means over the cells", "cells_without_a_result": 0, "barrier_standard_error_eV": 0.14, "barrier_standard_error_is": "from the 0.14 eV by which such a contact's cells usually scatter", "chemical_potentials_against_the_elements_eV": {"Ga": -0.2, "As": -0.63, "Sb": -0.2, "Sc": -1.82, "Se": -1.82}, "cells": [{"contact_face": "(100)", "contact_strains_percent": [-3.3, -3.3], "area_angstrom2": 69.7, "formula": "As16Ga32Sb20Sc23Se25", "electron_barrier_eV": 0.11, "hole_barrier_eV": 0.3, "interface_energy_J_per_m2": 0.04, "k_mesh": [4, 4, 1], "largest_force_eV_per_angstrom": 0.118, "relaxation_settled": true, "thickest_mixed_layer_angstrom": 0.0, "contact_atoms": 48, "contact_atoms_over_3.6_angstrom_from_the_semiconductors": 36, "structure_from_the_learned_potential": {"lattice_angstrom": [[8.351, 0.0, 0.0], [0.0, 8.351, 0.0], [2.443, -0.864, 40.785]], "species": ["Sc", "Sc", "Sc", "Se", "Se", "Se", "Se", "Sc", "Sc", "Se", "Se", "Se", "Se", "Se", "Se", "Sc", "Sc", "Sc", "Sc", "Sb", "Sb", "Sb", "Sb", "Ga", "Ga", "Ga", "Ga", "As", "As", "As", "As", "Ga", "Ga", "Ga", "Ga", "Sb", "Sb", "Sb", "Sb", "Ga", "Ga", "Ga", "Ga", "As", "As", "As", "As", "Ga", "Ga", "Ga", "Ga", "Sb", "Sb", "Sb", "Sb", "Ga", "Ga", "Ga", "Ga", "As", "As", "As", "As", "Ga", "Ga", "Ga", "Ga", "Sb", "Sb", "Sb", "Sb", "Ga", "Ga", "Ga", "Ga", "As", "As", "As", "As", "Ga", "Ga", "Ga", "Ga", "Sb", "Sb", "Sb", "Sb", "Sc", "Sc", "Sc", "Sc", "Se", "Se", "Se", "Se", "Se", "Se", "Se", "Se", "Se", "Sc", "Sc", "Se", "Sc", "Sc", "Sc", "Sc", "Sc", "Sc", "Sc", "Sc", "Se", "Se", "Se", "Se", "Se"], "cartesian_positions_angstrom": [[2.146, 4.182, -16.16], [3.82, 0.829, -16.142], [0.477, 7.535, -16.13], [4.641, 3.346, -15.992], [6.322, 0.008, -16.036], [1.306, 1.689, -16.016], [2.991, 6.675, -16.044], [7.145, 2.516, -16.06], [5.509, 5.852, -16.082], [8.003, 5.023, -15.978], [3.836, 0.784, -13.436], [0.477, 7.582, -13.426], [2.145, 4.184, -13.359], [7.142, 2.545, -13.287], [5.507, 5.821, -13.291], [3.012, 6.685, -13.18], [8.003, 5.112, -13.074], [1.3, 1.683, -13.1], [4.639, 3.255, -13.083], [3.347, 6.315, -10.272], [0.439, 6.134, -10.235], [3.746, 2.23, -10.239], [0.829, 2.053, -10.244], [0.124, 8.314, -8.722], [4.052, 8.395, -8.731], [4.019, 4.254, -8.627], [0.153, 4.124, -8.613], [6.261, 8.353, -7.459], [6.26, 4.179, -7.428], [2.089, 0.006, -7.196], [2.09, 4.183, -7.102], [6.271, 6.271, -5.986], [6.254, 2.085, -5.986], [2.086, 6.293, -5.843], [2.089, 2.072, -5.844], [8.351, 6.264, -4.326], [0.0, 2.088, -4.326], [4.176, 6.264, -4.326], [4.176, 2.088, -4.326], [0.0, 0.0, -2.748], [0.0, 4.176, -2.748], [4.176, 0.0, -2.748], [4.176, 4.176, -2.748], [6.264, 8.351, -1.374], [6.264, 4.176, -1.374], [2.088, 0.0, -1.374], [2.088, 4.176, -1.374], [6.264, 6.264, 0.0], [6.264, 2.088, 0.0], [2.088, 6.264, 0.0], [2.088, 2.088, 0.0], [8.351, 6.264, 1.579], [0.0, 2.088, 1.579], [4.176, 6.264, 1.579], [4.176, 2.088, 1.579], [0.0, 0.0, 3.158], [0.0, 4.176, 3.158], [4.176, 0.0, 3.158], [4.176, 4.176, 3.158], [6.264, 8.351, 4.531], [6.264, 4.176, 4.531], [2.088, 0.0, 4.531], [2.088, 4.176, 4.531], [6.259, 6.248, 5.913], [6.263, 2.104, 5.912], [2.076, 6.246, 5.903], [2.097, 2.107, 5.902], [0.013, 2.132, 7.483], [4.158, 6.211, 7.487], [-0.001, 6.193, 7.499], [4.174, 2.151, 7.498], [0.024, -0.008, 8.947], [4.153, 0.0, 8.948], [0.007, 4.149, 9.196], [4.166, 4.191, 9.198], [6.264, -0.007, 10.23], [2.088, -0.007, 10.323], [6.262, 4.173, 10.619], [2.085, 4.174, 10.66], [6.333, 6.434, 11.776], [6.195, 1.909, 11.769], [2.129, 6.405, 11.884], [2.04, 1.938, 11.877], [4.316, 6.694, 13.399], [8.209, 1.64, 13.393], [4.126, 1.245, 13.414], [0.045, 7.088, 13.425], [5.338, 5.833, 16.255], [7.194, 2.468, 16.248], [0.413, 7.461, 16.324], [3.761, 0.832, 16.299], [4.624, 3.332, 16.455], [7.905, 4.962, 16.464], [6.263, 8.326, 16.502], [1.307, 1.648, 16.609], [2.865, 6.645, 16.592], [7.102, 2.471, 19.165], [0.403, 7.483, 19.195], [3.768, 0.815, 19.192], [5.421, 5.828, 19.147], [4.594, 3.328, 19.228], [7.934, 4.969, 19.248], [2.084, 4.146, 19.22], [1.266, 1.642, 19.324], [2.905, 6.654, 19.295], [6.266, 8.324, 19.29], [2.089, 4.152, 21.996], [7.098, 2.475, 21.978], [3.755, 0.819, 21.978], [0.414, 7.487, 21.979], [5.431, 5.82, 21.95], [6.257, 8.326, 21.966], [2.922, 6.659, 21.977], [7.93, 4.98, 21.978], [4.594, 3.318, 21.941], [1.248, 1.646, 22.019]]}, "structure_relaxed_in_r2scan": {"lattice_angstrom": [[8.351, 0.0, 0.0], [0.0, 8.351, 0.0], [2.46, -0.866, 40.814]], "species": ["Sc", "Sc", "Sc", "Se", "Se", "Se", "Se", "Sc", "Sc", "Se", "Se", "Se", "Se", "Se", "Se", "Sc", "Sc", "Sc", "Sc", "Sb", "Sb", "Sb", "Sb", "Ga", "Ga", "Ga", "Ga", "As", "As", "As", "As", "Ga", "Ga", "Ga", "Ga", "Sb", "Sb", "Sb", "Sb", "Ga", "Ga", "Ga", "Ga", "As", "As", "As", "As", "Ga", "Ga", "Ga", "Ga", "Sb", "Sb", "Sb", "Sb", "Ga", "Ga", "Ga", "Ga", "As", "As", "As", "As", "Ga", "Ga", "Ga", "Ga", "Sb", "Sb", "Sb", "Sb", "Ga", "Ga", "Ga", "Ga", "As", "As", "As", "As", "Ga", "Ga", "Ga", "Ga", "Sb", "Sb", "Sb", "Sb", "Sc", "Sc", "Sc", "Sc", "Se", "Se", "Se", "Se", "Se", "Se", "Se", "Se", "Se", "Sc", "Sc", "Se", "Sc", "Sc", "Sc", "Sc", "Sc", "Sc", "Sc", "Sc", "Se", "Se", "Se", "Se", "Se"], "cartesian_positions_angstrom": [[2.13, 4.183, -16.029], [3.817, 0.829, -16.06], [0.46, 7.532, -16.075], [4.631, 3.349, -16.017], [6.312, 0.008, -16.069], [1.298, 1.684, -16.052], [2.977, 6.68, -16.071], [7.124, 2.518, -16.008], [5.498, 5.852, -16.012], [7.986, 5.017, -15.986], [3.796, 0.794, -13.404], [0.477, 7.569, -13.405], [2.132, 4.182, -13.271], [7.122, 2.546, -13.28], [5.493, 5.816, -13.275], [3.034, 6.678, -13.238], [7.995, 5.123, -13.136], [1.238, 1.683, -13.193], [4.616, 3.24, -13.144], [3.336, 6.322, -10.29], [0.428, 6.112, -10.238], [3.77, 2.246, -10.237], [0.858, 2.042, -10.278], [0.129, 8.31, -8.748], [4.056, 8.396, -8.748], [4.037, 4.274, -8.634], [0.146, 4.093, -8.627], [6.266, 8.353, -7.463], [6.265, 4.178, -7.408], [2.092, 0.002, -7.208], [2.093, 4.179, -7.118], [6.278, 6.277, -5.981], [6.25, 2.077, -5.982], [2.086, 6.291, -5.848], [2.09, 2.066, -5.849], [8.351, 6.264, -4.326], [0.0, 2.088, -4.326], [4.176, 6.264, -4.326], [4.176, 2.088, -4.326], [0.0, 0.0, -2.748], [0.0, 4.176, -2.748], [4.176, 0.0, -2.748], [4.176, 4.176, -2.748], [6.264, 8.351, -1.374], [6.264, 4.176, -1.374], [2.088, 0.0, -1.374], [2.088, 4.176, -1.374], [6.264, 6.264, 0.0], [6.264, 2.088, 0.0], [2.088, 6.264, 0.0], [2.088, 2.088, 0.0], [8.351, 6.264, 1.579], [0.0, 2.088, 1.579], [4.176, 6.264, 1.579], [4.176, 2.088, 1.579], [0.0, 0.0, 3.158], [0.0, 4.176, 3.158], [4.176, 0.0, 3.158], [4.176, 4.176, 3.158], [6.264, 8.351, 4.531], [6.264, 4.176, 4.531], [2.088, 0.0, 4.531], [2.088, 4.176, 4.531], [6.259, 6.245, 5.922], [6.267, 2.105, 5.922], [2.071, 6.244, 5.912], [2.104, 2.107, 5.911], [0.021, 2.129, 7.492], [4.154, 6.215, 7.493], [-0.005, 6.182, 7.516], [4.18, 2.162, 7.516], [0.026, -0.01, 8.963], [4.149, 0.003, 8.963], [0.014, 4.134, 9.209], [4.161, 4.207, 9.209], [6.263, -0.005, 10.249], [2.087, -0.005, 10.342], [6.263, 4.169, 10.61], [2.087, 4.169, 10.669], [6.358, 6.421, 11.789], [6.167, 1.917, 11.793], [2.133, 6.404, 11.909], [2.043, 1.934, 11.91], [4.333, 6.668, 13.396], [8.194, 1.662, 13.398], [4.119, 1.216, 13.448], [0.054, 7.113, 13.446], [5.323, 5.849, 16.308], [7.2, 2.467, 16.294], [0.409, 7.433, 16.386], [3.762, 0.88, 16.386], [4.629, 3.341, 16.413], [7.896, 4.971, 16.434], [6.261, 8.334, 16.419], [1.294, 1.644, 16.576], [2.873, 6.666, 16.563], [7.094, 2.481, 19.185], [0.406, 7.492, 19.198], [3.765, 0.818, 19.213], [5.423, 5.828, 19.169], [4.585, 3.337, 19.118], [7.929, 4.975, 19.161], [2.082, 4.151, 19.256], [1.265, 1.652, 19.246], [2.9, 6.653, 19.232], [6.264, 8.33, 19.172], [2.087, 4.158, 22.053], [7.1, 2.479, 22.003], [3.75, 0.814, 21.985], [0.414, 7.486, 21.959], [5.428, 5.824, 21.963], [6.259, 8.33, 21.971], [2.924, 6.658, 21.987], [7.93, 4.984, 21.983], [4.593, 3.317, 21.963], [1.248, 1.647, 22.017]]}}], "notes_on_the_results": {"notes": ["in cell 1 the two interfaces together are rich in the semiconductor's anions, as the search could choose among a face's endings and add atoms; a real contact with fewer to draw on could have another barrier", "at electron barriers under 0.19 eV the Fermi level is inside r²SCAN's own conduction band, whose electrons may hold the barrier up", "the search could add or remove atoms at the chemical potentials given, as if from a reservoir, and the interface energy includes what that gained; had the two crystals been their only source, with pure elements left over or the alloy's proportions shifted, the same cells would give 0.55 J/m², or less if those elements reacted in turn", "along (001) this ordered alloy is a stack of pure planes, and the search tried only three of each face's four endings, so which parent compound's layer meets the contact, and a surplus of up to a plane, may come from that limit or from only a slight preference"]}, "run_times": ["structure search with the learned potential PET-MAD (116 atoms): 478 s on 16 vCPUs (AMD EPYC).", "r²SCAN relaxation in our DFT code (116 atoms): 125 s on 16 vCPUs (AMD EPYC).", "r²SCAN single point in our DFT code (116 atoms): 817 s on 16 vCPUs (AMD EPYC)."]}